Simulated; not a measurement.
{"formula": "Bi2O2S", "space_group": "Pnnm", "property": "large polarons", "method": {"name": "r²SCAN, by Fröhlich's model and Feynman's solution of it, from the band masses, the Born charges and the vibrations at Γ", "program": "dft", "known_error": "In our tests on six simple semiconductors and halides, the electrons' coupling lay within 20% of the value that follows from measurements in five (listed by Devreese, arXiv:cond-mat/0004497) and was half of it in CuCl (whose measured phonon we took from memory), and holes, edges of d or f bands and compounds of Pb, Bi or Po weren't tested."}, "notes": ["Spin–orbit coupling is left out. Where an edge is made of the levels of Bi, other than s levels, it can change that carrier's mass severalfold, and the other values change with the mass.", "Masses are in electron masses, at the polar phonons' energy from each band edge, and α is the Fröhlich coupling. The model leaves out short-range forces, which can trap a carrier whatever its α.", "Here k is in the reciprocal vectors of the cell that is given.", "The remaining notes are on the crystal's structure and ground state.", "Without spin–orbit coupling, the gap in r²SCAN of a compound of Pb, Bi or Po can be far wider than the real one, as it is in PbTe and Bi₂Te₃.", "With spin–orbit coupling a gap in r²SCAN is usually too narrow, so it needn't be nearer the real one than the gap without."], "caution": "Some of these results are doubtful; see the notes after them.", "values": {"electron_frohlich_coupling": 0.944, "electron_polaron_binding_meV": 39, "electron_polaron_mass_m_e": 0.27, "hole_frohlich_coupling": null, "hole_polaron_binding_meV": null, "hole_polaron_mass_m_e": null, "mean_longitudinal_polar_phonon_meV": 41}, "structure": {"cell": {"a": 3.92, "b": 11.965, "c": 3.849}, "sites": [["Bi", "4g", 0.1111, 0.3556, 0], ["O", "4g", 0.4232, 0.7486, 0], ["S", "2a", 0, 0, 0]], "relaxed_in": "r²SCAN", "starting_structure": "a calculated one from the Materials Project"}, "ground_state": {"method": "r²SCAN", "program": "dft", "energy_above_hull_meV_per_atom": 0, "magnetic_order": "none"}, "notes_on_the_results": {"notes": ["ε∞ is 9.23 and ε₀ is too large to be sure of, and 1/ε∞ − 1/ε₀, as a mean over directions, is 0.105. The longitudinal polar modes that screen most lie between 21 and 64 meV. One mean stands for them only roughly.", "Electrons, at Γ: the conductivity mass is 0.23, and α uses ⟨√m⟩² = 0.23. Summed over the polar modes, α is 0.94, and with a mean phonon of 41 meV the length √(ħ/2mω) is 20.2 Å. The polaron is bound by 39.0 meV, and its mass is 0.27.", "Holes, at the zone-boundary point k = (0.5, 0.5, 0): by our interpolation, one of their bands is flat, or curves the other way, in some direction, so no mass is given, and the model isn't applied.", "Each band within 0.12 eV of an edge is calculated out to 0.4 Å⁻¹ from it, and interpolated smoothly between the calculated directions. The conductivity mass is from the carriers' mean squared speed in those bands, by Boltzmann's weights. Their kT is set to two fifths of the phonons' energy, so that a parabolic band's current would be carried at that energy.", "For the coupling and the range of masses, a band is taken as a parabola in each direction, which understates α and the polaron's mass where it flattens further out. Where it doesn't reach the phonons' energy, the parabola is fitted where it comes nearest to that, and is rough. In the coupling, a split-off band counts by its Boltzmann factor at 300 K, or is left out if it's over 0.04 eV away and flat in some direction. A polaron's mass is the conductivity mass times the factor that Feynman's whole solution gives for the ellipsoid that best fits its band.", "The lowest vibration at Γ, at 17 cm⁻¹, is too near zero to tell whether the crystal would distort.", "With so narrow a calculated gap, ε∞ and a light band's mass can be far off, and the polarons' values with them."]}, "run_times": {"this_property": ["r²SCAN DFPT Γ-point phonons, permittivity and Born charges with their ground state (10 atoms, 100 k-points, 400-point k-mesh for the field's response in a reduced basis): 4.5 min on 16 vCPUs (Intel Xeon).", "r²SCAN single point with band energies, 6 runs (10 atoms, 50 k-points): from 9 s (bands at 17 k-points) to 27 s (bands at 169 k-points) on 4 vCPUs, summing to 88 s.", "Together these used 77 vCPU-minutes."]}}